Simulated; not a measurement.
{"what": "The passage of one Sr atom through graphene with a four-atom hole (one C and its three neighbours).", "series": ["Metals through graphene with a four-atom hole (one C and its three neighbours) (the metal changes)", "Sr through openings in graphene (the opening changes)"], "method": "Plane-wave PAW DFT in our DFT code, with a smooth cutoff about 390 eV, Gaussian smearing of 0.05 eV, a dipole correction and a search for lower electronic states at each minimum and top. Structures, and every value that names no other method, are from r²SCAN+rVV10 on a shifted 2×2 k-mesh, at its own lattice constant. The values of HSE06+rVV10, rev-vdW-DF2, RPBE are single points at those structures, and not their own minima or saddles. HSE06's rVV10 has our DFT code's own fitted damping. RPBE has no dispersion. Each value under energies includes the change that r²SCAN+rVV10 gave on a shifted 4×4 k-mesh. The periodic cell is neutral, with one guest, and the sheet free-standing, with no substrate, metal film or field. Energies are static, with no zero-point or thermal terms, and with collinear spin and no spin–orbit coupling.", "search": "The learned potential PET-MAD-S 1.6 proposed the structures: it dropped the atom on up to ten spots of each face (or of one, where they're alike) and put it at 16 random places in the sheet, all within 3.0 Å of the defect's middle, and relaxed 6 ways through, of which 1 had its minima relaxed in DFT. The minima and tops given here were then relaxed in r²SCAN+rVV10, with every atom free and the cell fixed, the tops by a climbing elastic band. The atom was also dropped into the widest channel in r²SCAN+rVV10 itself. The path is the lowest over all those hops, which may be joined through copies by symmetry. Hops that looked far lower than the highest weren't climbed. No path was tried on which the atom stays behind in place of one of the sheet's, so a lower route may exist.", "lab_check": "The barriers are unchecked, as we found no measured one for a metal's passage through a known opening. Against related measurements, mostly on supported sheets or bulk crystals, r²SCAN+rVV10 missed two of our marks. Taking a top under the free atom's energy plus 0.3 eV as passable, it gave 4 of 5 reported outcomes (3 of them inferred with DFT's help), but not the only one that was blocked, Au at bilayer silica. For K on graphene it gave a binding 46% (0.46 eV) stronger, and a height just over 7% lower, than those on graphite, against marks of 25% and 7%. It met our marks on 6 bond lengths in graphene's holes (1.2% off on average; 4 are EXAFS fits of N-doped carbon powders) and on adatoms' sites and magnetism (5 of 6 right, but not Co's site).", "known_errors": "The search can miss a lower path or minimum. A second one, with other random starts and twice the effort, moved 5 of 58 random cases' barriers by over 0.1 eV: one down by 0.4 eV (53%), and four up by 8 to 14%. Another learned potential led DFT to a barrier over 0.1 eV lower in 2 of 27 (by 4 to 5%), and to such a deeper minimum in 1 of 28 (by 7% of its binding). Cells about twice as large moved 10 barriers by 0.05 eV on average (1.5% of their mean, but 45% of the smallest), and their binding energies by up to 7%, though the cases that depend most on the k-mesh weren't among them. In 4 cases VASP, on the same structures, differed by up to 0.02 eV in the barrier (at most 8%) and up to 0.13 eV in the binding energy (29% of that one).", "definitions": "A minimum counts if the guest has pulled none of the sheet's atoms from its place and lies within 3.8 Å of the defect's axis, or else only where no other was found. A landing is the lowest such one that an atom dropped from that side relaxed into, which can lie within the sheet, or at which the proposed paths stopped at over 0.5 Å from the middle on that side, if the way from there has the same top. A barrier is the path's top over that landing, so it leaves out the energy to get away again afterwards. The binding energy is the free atom's and the empty sheet's, less that of the deepest minimum that counts, which needn't lie on the path. A height is over the sheet's middle plane, as that lies about the atom. The solid metal is fcc Sr.", "empty_sheet": {"cell": "C68", "unstrained_lattice_constant_A": 2.455, "faces_are_alike": true, "widest_straight_channel_radius_to_the_nuclei_A": 2.25, "buckling_A": 0.0, "cell_moment_muB": {"r²SCAN+rVV10": 1.0, "HSE06+rVV10": 1.0, "rev-vdW-DF2": 0.0, "RPBE": 0.0}, "about_the_moments": "On the finer k-mesh r²SCAN+rVV10 gives the cell 1.23 μB, so these moments, and the splitting of any levels, come partly from the coarser one.", "work_function_of_the_upper_face_eV": 4.83, "about": "This is the lowest form that was found from starts near the plain cut. One whose atoms have hopped to other sites could be lower.", "largest_move_as_the_opening_relaxed_A": 0.43}, "free_atom_moment_muB": {"r²SCAN+rVV10": 0.0, "HSE06+rVV10": 0.0, "rev-vdW-DF2": 0.0, "RPBE": 0.0}, "outcome": "In r²SCAN+rVV10 the opening holds the atom 3.1 eV more tightly than the perfect sheet does, so getting away costs more than passing.", "energies": {"barrier_from_above_eV": {"r²SCAN+rVV10": 2.01, "HSE06+rVV10": 2.14, "rev-vdW-DF2": 2.12, "RPBE": 2.53}, "binding_energy_eV": {"r²SCAN+rVV10": 4.39, "HSE06+rVV10": 4.27, "rev-vdW-DF2": 3.69, "RPBE": 3.07}, "top_over_the_free_atom_eV": {"r²SCAN+rVV10": -2.38, "HSE06+rVV10": -2.13, "rev-vdW-DF2": -1.57, "RPBE": -0.54}, "deepest_minimum_over_the_solid_metal_eV": {"r²SCAN+rVV10": -2.41}, "top_over_the_solid_metal_eV": {"r²SCAN+rVV10": -0.4}, "deepest_minimum_over_an_adatom_on_the_perfect_sheet_eV": {"r²SCAN+rVV10": -3.14, "HSE06+rVV10": -3.26, "rev-vdW-DF2": -2.76, "RPBE": -2.71}, "top_over_an_adatom_on_the_perfect_sheet_eV": {"r²SCAN+rVV10": -1.13, "HSE06+rVV10": -1.12, "rev-vdW-DF2": -0.64, "RPBE": -0.18}}, "agreement": {"barrier_from_above": "The 4 functionals span 0.52 eV (26% of r²SCAN+rVV10's value), and agree on the sign.", "binding_energy": "The 4 functionals span 1.32 eV (30% of r²SCAN+rVV10's value), and agree on the sign.", "top_over_the_free_atom": "The 4 functionals span 1.84 eV (77% of r²SCAN+rVV10's value), and agree on the sign."}, "rates": {"about": "log₁₀ of the passages a second of an atom at the upper landing, by Arrhenius's law with an assumed, and not calculated, attempt frequency of 10¹³ per second. It leaves out getting away on the far side, and the atom's leaving by easier ways.", "at_100_C": {"r²SCAN+rVV10": -14.1, "HSE06+rVV10": -15.9, "rev-vdW-DF2": -15.6, "RPBE": -21.2, "spread_in_decades": 7.0}, "at_400_C": {"r²SCAN+rVV10": -2.0, "HSE06+rVV10": -3.0, "rev-vdW-DF2": -2.9, "RPBE": -5.9, "spread_in_decades": 3.9}}, "landing_from_above": {"height_A": 1.5, "nearest_neighbours_A": {"C": [2.73, 2.73, 2.73, 2.73, 2.73, 2.73, 2.87, 2.87, 2.88]}, "guest_hirshfeld_moment_muB": 0.0, "guest_bader_charge_e": 1.59, "largest_move_of_a_sheet_atom_A": 0.05, "cell_moment_muB": {"r²SCAN+rVV10": 0.0, "HSE06+rVV10": 0.0, "rev-vdW-DF2": 0.0, "RPBE": 0.0}, "work_function_of_the_upper_face_eV": 3.11}, "top_of_the_path": {"height_A": -0.0, "nearest_neighbours_A": {"C": [2.43, 2.43, 2.43, 2.43, 2.43, 2.43, 2.61, 2.61, 2.61]}, "guest_hirshfeld_moment_muB": 0.0, "guest_bader_charge_e": 1.48, "largest_move_of_a_sheet_atom_A": 0.22, "cell_moment_muB": {"r²SCAN+rVV10": 0.0, "HSE06+rVV10": 0.0, "rev-vdW-DF2": 0.0, "RPBE": 0.0}, "work_function_of_the_upper_face_eV": 4.06, "energy_of_bending_the_sheet_alone_eV": 1.07}, "path": {"about": "From above to below, in r²SCAN+rVV10, without the finer mesh. Energies count from the landing from above, and the images' include the smearing's entropy.", "steps": [{"minimum_eV": 0.0, "height_A": 1.5, "nearest_neighbours_A": {"C": [2.73, 2.73, 2.73, 2.73, 2.73, 2.73, 2.87, 2.87, 2.88]}}, {"hop": "climbed", "top_eV": 2.01, "images_height_A": [1.5, 0.89, -0.0, -0.0, -1.16, -1.5], "images_eV": [0.0, 0.84, 2.01, 2.01, 0.36, 0.0], "images_cell_moment_muB": [0, 0, 0, 0, 0, 0]}, {"minimum_eV": 0.0, "height_A": -1.5, "nearest_neighbours_A": {"C": [2.73, 2.73, 2.73, 2.73, 2.73, 2.73, 2.87, 2.87, 2.88]}}], "crosses_this_far_from_the_axis_A": 0.0}, "structures": {"about": "Cartesian positions in Å, from r²SCAN+rVV10, of the guest and of 24 of the sheet's atoms about its way.", "cell": [[14.728, 0.0, 0.0], [-7.364, 12.755, 0.0], [0.0, 0.0, 14.0]], "empty": ["C -0.87 2.08 0.00", "C -1.16 3.49 0.00", "C 2.44 -4.18 0.00", "C 1.37 -1.79 0.00", "C 2.44 -2.75 0.00", "C 2.23 -0.29 0.00", "C 3.61 -0.74 0.00", "C 0.87 2.08 0.00", "C 2.08 1.20 0.00", "C 0.00 4.28 0.00", "C 1.16 3.49 0.00", "C 3.71 -2.14 0.00", "C 4.84 -0.02 0.00", "C 3.50 2.02 0.00", "C 2.41 4.20 0.00", "C -3.61 -0.74 0.00", "C -3.71 -2.14 0.00", "C -2.44 -2.76 0.00", "C -2.24 -0.28 0.00", "C -3.50 2.02 0.00", "C -2.09 1.21 0.00", "C 0.00 -4.04 0.00", "C -1.37 -1.79 0.00", "C 0.00 -2.41 0.00"], "landing_from_above": ["Sr 0.00 0.00 1.49", "C -0.88 2.09 -0.02", "C -1.16 3.51 0.00", "C 2.44 -4.19 0.00", "C 1.37 -1.81 -0.02", "C 2.46 -2.76 0.00", "C 2.25 -0.28 -0.03", "C 3.62 -0.75 0.00", "C 0.88 2.09 -0.03", "C 2.11 1.22 -0.04", "C 0.00 4.29 0.01", "C 1.16 3.51 0.00", "C 3.72 -2.15 0.00", "C 4.85 -0.02 0.00", "C 3.51 2.02 -0.01", "C 2.41 4.21 0.00", "C -3.62 -0.75 0.00", "C -3.72 -2.15 0.01", "C -2.46 -2.76 0.01", "C -2.25 -0.28 -0.02", "C -3.51 2.02 -0.01", "C -2.11 1.22 -0.04", "C 0.00 -4.05 -0.01", "C -1.37 -1.81 -0.02", "C 0.00 -2.44 -0.04"], "top_of_the_path": ["Sr 0.00 0.00 0.00", "C -1.06 2.18 0.00", "C -1.19 3.56 0.00", "C 2.46 -4.23 0.00", "C 1.35 -2.01 0.00", "C 2.49 -2.81 0.00", "C 2.42 -0.17 0.00", "C 3.68 -0.75 0.00", "C 1.06 2.18 0.00", "C 2.26 1.30 0.00", "C 0.00 4.31 0.00", "C 1.19 3.56 0.00", "C 3.73 -2.15 0.00", "C 4.90 -0.01 0.00", "C 3.58 2.07 0.00", "C 2.44 4.25 0.00", "C -3.68 -0.75 0.00", "C -3.73 -2.15 0.00", "C -2.49 -2.81 0.00", "C -2.42 -0.17 0.00", "C -3.58 2.07 0.00", "C -2.26 1.30 0.00", "C 0.00 -4.13 0.00", "C -1.36 -2.01 0.00", "C 0.00 -2.61 0.00"]}, "run_times": ["relaxation with r²SCAN+rVV10 in our DFT code (2 atoms): 4 s on 8 vCPUs (AMD EPYC).", "starting structures, relaxed by the learned potential PET-MAD-S 1.6 (68 atoms): 57 s on 4 vCPUs (AMD EPYC).", "r²SCAN+rVV10 relaxations in our DFT code, with searches for lower electronic states, 21 runs (68 to 69 atoms): 73 to 236 s each on 16 vCPUs (AMD EPYC, Intel Xeon).", "a search for resting places and paths, by the learned potential PET-MAD-S 1.6 (69 atoms): 252 s on 8 vCPUs (Intel Xeon).", "r²SCAN+rVV10 climbing elastic band in our DFT code, with a search for lower electronic states at its top (69 atoms): 528 s on 16 vCPUs (Intel Xeon Platinum 8259CL).", "single points in our DFT code, with searches for lower electronic states, by r²SCAN+rVV10, rev-vdW-DF2, RPBE, 4 runs (1 to 69 atoms): 44 to 707 s each on 16 vCPUs (AMD EPYC, Intel Xeon).", "HSE06+rVV10 single point in our DFT code, started from r²SCAN+rVV10's, with searches for lower electronic states, 2 runs (69 atoms): 22 to 24 s each on one H100.", "single points in our DFT code, with searches for lower electronic states, by r²SCAN+rVV10 (68 atoms): 88 s on 16 vCPUs (AMD EPYC).", "HSE06+rVV10 single point in our DFT code, started from r²SCAN+rVV10's, with searches for lower electronic states, 2 runs (1 to 68 atoms): 22 to 44 s each on one H200.", "r²SCAN+rVV10 relaxation of the solid metal in our DFT code (1 atoms): 102 s on 8 vCPUs (AMD EPYC)."]}